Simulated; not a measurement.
{"step": "MoO2Cl2* → MoO2Cl* + Cl*", "covered_by": "Cl*, 10 in the cell, or 8.1 a nm²", "face": "tetragonal MoSi₂(112)", "about": "Part of a network of reactions for the thermal atomic layer deposition of MoSi2 on itself. The slab was cut from the crystal at rev-vdW-DF2's lattice (a = 3.215, c = 7.867 Å), and is 8.3 Å thick, with its lowest 57% of atoms held and Si outermost. In rev-vdW-DF2 it had the lowest surface energy of 19 endings of 9 low-index faces that aren't polar, each in its smallest cell, at chemical potentials midway between those of the film's equilibria with its two neighbouring solids. In rev-vdW-DF2's tests of this slab with Cl, CO and an adatom, a finer k-mesh than the energies' moved an energy of adsorption by up to 0.02 eV (1.8%), a wider cell (where the site was the same) by 0.03 eV (2.3%), and more held layers by 0.09 eV (7.4%), where the percentages are of those energies' mean size. Its outer atoms shift off their symmetric places, in patterns that lie within 0.02 eV a cell of one another. The film is taken to be this form of the crystal, though it may grow in another, or be amorphous.", "method": "Plane-wave PAW DFT in our DFT code. rev-vdW-DF2 made the structures and vibrations, from starts that learned potentials proposed, and r²SCAN+rVV10, optB88-vdW and RPBE are single points on those structures. optB88-vdW is close kin to rev-vdW-DF2, so their agreement shows little. RPBE has no dispersion, so it binds large fragments too weakly, to the slab and to each other. A star marks what is adsorbed. Energies are electronic, with no zero-point energy unless they say so. PET-MAD ran with D3 dispersion. The slab is Mo24Si60, with its lowest 48 atoms held, in a cell of 1.24 nm² by 25 Å, with a dipole correction. Its k-mesh is 2×2 shifted for structures and 3×3 for energies, which are extrapolated from a Gaussian smearing of 0.2 eV. Each energy had a search for lower electronic states. rev-vdW-DF2's also tested for a magnet, and the other methods have spin only where it found one. In a bond or a structure the slab's atoms are marked (s) and the layer's (l), and z is from the slab's highest atom under the layer alone. Atoms count as bonded within 1.22 times the sum of their covalent radii plus 0.1 Å, and hollows of different stacking aren't told apart. Wavenumbers are with the slab held still, so by the reduced mass the stretch of a bond to one of its atoms is too low, by up to about half where that atom is much the lighter. The layer is held still too, so the stretch of a heavy atom's bond to one of its light atoms can be several times too low. The layer's copies are spectators, and whatever the equation names is added to them. Every structure has that same count, which stay whole on the slab but are arranged anew, and its energy is taken against the layer alone, as its own search arranged it, which needn't be the lowest way. What is added can squeeze the spectators into the rest of a small cell, which can cost more than on a wide face at this coverage. Only a metal atom that is added, bare or in a complex, may bond to spectators, and not if one of its ligands is their like. Any other bond to one counts as another species, and so as another step. Whether such a layer would form, or last at a process's temperature, isn't tested here. Each reactant and product is at its lowest found, in a cell of its own with the whole layer. But MoO2Cl2* was sought by landing the free molecule, so a lower form may lie behind a barrier. A path may pass through such a form, and the values still count from the given one.", "the_layer_alone_in_rev-vdW-DF2": {"copies_by_their_bonds": {"Cl to 1 Si": 7, "Cl to 1 Mo and 1 Si": 3}, "it_rebuilds_the_face": "It moves atoms of the slab by up to about 1.3 Å."}, "search": "The learned potential PET-MAD began 18 scans and 40 guesses with the bonds half made, tried tops in 64 further arrangements of the spectators, and refined the lowest. DFT tried 2 of its lowest paths, and a lower one may exist. Moves between sites, of the spectators too, are taken to be faster than the step.", "known_errors": ["Against 15 barriers of small molecules on Ru, Rh, Ir and NiAl, derived from measurements (three are those of functionals that match molecular beams, one of them RPBE), the mean absolute error was 0.41 eV (46% of the mean size) in rev-vdW-DF2, 0.50 (55%) in r²SCAN+rVV10, 0.35 (39%) in optB88-vdW and 0.16 (18%) in RPBE. On average rev-vdW-DF2 put the 7 from the gas 0.56 eV (77%) too low, the 5 splittings on the surface 0.29 eV (31%) too low and the 3 recombinations 0.28 eV (22%) too high. In rev-vdW-DF2, 29 differences between them of over 0.2 eV (0.87 on average) were 58% off, and 86% had the right sign. So rev-vdW-DF2 missed our pass mark (0.2 eV and 25%, with differences under 50% off and 85% right in sign). RPBE met it. Trends between faces are barely tested. No measured case had a halogen, a precursor or a large ligand, or was on Mo or a silicide.", "In all 26 whole reactions that were checked against tabulated enthalpies (of metal halides, carbonyls and RuO₄), all four methods put the way from the gaseous precursor to the film too far uphill, by a mean 1.6 to 1.9 eV a molecule (47% to 57% of the mean size). Their spread doesn't show this error, and how it's shared among the steps is unknown.", "That check is of clean faces. Among spectators only two values were checked, water's binding among O on Ru and CO's barrier to burning among O on Rh (with 0.44 of a layer, against the measured 0.5), and the mean absolute error was 0.18 eV (20% of the mean size) in rev-vdW-DF2, 0.33 (37%) in r²SCAN+rVV10, 0.18 (21%) in optB88-vdW and 0.27 (30%) in RPBE. These are too few for a pass.", "A lower arrangement may exist. A fragment that is no step's reactant has seldom had such a start.", "Of 161 random states and tops on covered faces, a search twice as long from another seed found one lower by over 0.1 eV for 29 (18%), by 1.12 eV at most, and only a higher one for 25. It found one for 1 of the 2 that had none.", "In 14 random cases with no spin in the narrower cells, VASP's r²SCAN+rVV10 gave the saddles' heights over their two ends within 0.008 eV of this program's on average (1.0% of their mean size), and 0.04 eV at worst."], "outcome": "In DFT a rough band between a minimum of the reactants and one of the products showed no saddle above both, so the top is the highest minimum on it.", "top_above_the_reactants_eV": {"covered": {"rev-vdW-DF2": 0.46, "r²SCAN+rVV10": 0.6, "optB88-vdW": 0.41, "RPBE": 0.54, "range": "0.19 eV, 38% of their mean size (0.19 eV without RPBE)"}, "clean": {"rev-vdW-DF2": 0.19, "r²SCAN+rVV10": -0.02, "optB88-vdW": 0.22, "RPBE": 0.19}}, "top_above_the_free_molecule_eV": {"covered": {"r²SCAN+rVV10": -0.81, "optB88-vdW": -0.71, "RPBE": 2.21, "signs": "differ, but only by RPBE's"}, "clean": {"rev-vdW-DF2": -2.78, "r²SCAN+rVV10": -3.27, "optB88-vdW": -2.8, "RPBE": -1.2}}, "rise_of_the_top_from_the_clean_face_eV": {"rev-vdW-DF2": 2.18, "r²SCAN+rVV10": 2.46, "optB88-vdW": 2.09, "RPBE": 3.42, "range": "1.33 eV, 52% of their mean size (0.37 eV without RPBE)", "signs": "agree"}, "rates": {"about": "By transition-state theory, at kT/h over the highest in free energy of the top and the two sides, with no tunnelling, diffusion or count of equivalent paths. Where two fragments meet, a constant is per site, and is to be multiplied by both coverages. The adsorbate's atoms vibrate harmonically on a rigid slab, with imaginary modes and those under 50 cm⁻¹ raised to that, which understates the entropy of what is loosely bound. They leave out the layer's own vibrations and the entropy of its arrangements. The products apart have no energy here, so no rise to them is counted.", "°C": [200, 300, 400], "forward": {"rev-vdW-DF2_zero_point_change_to_the_top_eV": -0.01, "rev-vdW-DF2_prefactor_over_the_top_at_300_°C_per_s": "3.7e+13", "log10_rate_constant_per_s": {"rev-vdW-DF2": [8.7, 9.6, 10.3], "r²SCAN+rVV10": [7.2, 8.4, 9.3], "optB88-vdW": [9.2, 10.0, 10.6], "RPBE": [7.8, 8.9, 9.7], "range": [2.0, 1.6, 1.3], "range_without_RPBE": [2.0, 1.6, 1.3]}}, "from_the_gas": {"about": "Of an ideal gas that is trapped at every collision, and then either leaves or takes this step, on 15 sites a nm². It assumes a free way to where the path begins, which may be a ready hole in the layer, so the real chance may be orders of magnitude lower.", "collisions_per_site_and_s_at_10_Pa": [5700.0, 5200.0, 4800.0], "log10_chance_per_collision_if_the_way_in_is_free": {"rev-vdW-DF2": [-0.5, -1.2, -1.7], "r²SCAN+rVV10": [0.0, -0.1, -0.4], "optB88-vdW": [-0.1, -0.4, -0.9], "RPBE": [-30.3, -25.9, -22.7], "range": [30.3, 25.8, 22.3], "range_without_RPBE": [0.5, 1.1, 1.3]}}}, "in_rev-vdW-DF2": {"apart": {"MoO2Cl2*": "Mo to 2 Mo and 4 Si; Cl to 1 Si; O to 1 Mo and 1 Si; O to 2 Si", "Cl*": "Cl to 1 Si"}, "along_the_path": {"before": {"eV_against_the_top_on_the_structures_mesh": -0.28, "parting_Mo1–Cl2_Å": 2.58, "bonded": "Mo to 2 Mo and 5 Si; Cl to 1 Si; O to 1 Mo and 1 Si; O to 2 Si"}, "top": {"eV_against_the_top_on_the_structures_mesh": 0.0, "parting_Mo1–Cl2_Å": 3.56, "bonded": "Mo to 2 Mo and 5 Si; Cl to 1 Si; O to 1 Mo and 1 Si; O to 2 Si"}, "after": {"eV_against_the_top_on_the_structures_mesh": 0.0, "parting_Mo1–Cl2_Å": 3.56, "bonded": "Mo to 2 Mo and 5 Si; Cl to 1 Si; O to 1 Mo and 1 Si; O to 2 Si"}}, "at_the_top": {"bonds_to_the_slab_Å": {"Mo1–Si(s)": [2.5, 2.56, 2.56, 2.6, 3.09], "Mo1–Mo(s)": [2.94, 3.07], "Cl2–Si(s)": [2.11], "O4–Si(s)": [1.7], "O4–Mo(s)": [2.09], "O5–Si(s)": [1.71, 1.72]}, "own_bonds_Å": {"Mo1–Cl3": 2.28, "Mo1–O4": 2.04, "Mo1–O5": 2.47}, "bader_charge_e": -3.09, "bader_charges_e": {"Mo1": 0.93, "Cl2": -0.7, "Cl3": -0.46, "O4": -1.32, "O5": -1.54}, "work_function_eV": {"the_layer_alone": 5.7, "with_it": 5.7}, "wavenumbers_cm-1": "53 85 123 142 161 184 219 242 302 322 373 496 533 636 730", "to_the_nearest_spectators_Å": ["O5–Cl(l) 2.79", "O5–Cl(l) 2.82", "O4–Cl(l) 2.84"], "structure_Å": "Mo1 0.00 0.00 -0.05; Cl2 -2.99 1.38 1.29; Cl3 0.16 0.77 2.09; O4 1.58 -1.29 0.02; O5 -0.48 -2.26 0.82; Si(s) -0.21 -0.32 -2.58; Mo(s) 2.26 -0.92 -1.92; Mo(s) -0.87 2.05 -1.97; Si(s) 1.58 1.49 -1.30; Si(s) -1.25 -2.13 -0.71; Si(s) 1.15 -2.76 0.73; Si(s) -2.47 0.59 -0.60; Cl(l) -3.20 -1.93 0.30; Cl(l) 1.30 -3.41 2.69; Cl(l) 3.81 -2.70 1.06"}}, "notes": ["In RPBE the reactant lies above the free molecule at this structure, so barriers and rates from that state mean little there."], "doubts": ["The barrier to getting through the layer from the gas has no estimate here, and may be what limits this step.", "Some of these results are doubtful; see the notes after them."], "notes_on_the_results": {"doubts": ["MoO2Cl2*, with the layer, moves an atom of the slab by about 1.66 Å, so it doesn't simply lie on the face as that was cut.", "On PET-MAD 24 of 112 starts of MoO2Cl2* broke up, so it may split where it reaches the slab, as most of those starts put it in a ready hole in the layer. Its state is only the lowest that stayed whole.", "In rev-vdW-DF2 1 of 5 starts of MoO2Cl2* on the clean face didn't stay as they were. The lowest of those became MoOCl2* + O*, 0.07 eV below the given state, which may be short-lived.", "Cl*, with the layer, moves an atom of the slab by about 1.34 Å, so it doesn't simply lie on the face as that was cut.", "The top, with the layer, moves an atom of the slab by about 1.63 Å, so it doesn't simply lie on the face as that was cut.", "Another path has a saddle in rev-vdW-DF2, at +1.49 eV from this top."]}, "run_times": ["a search for a fragment's layers with the learned potential PET-MAD (102 atoms): 1,778 s on 16 vCPUs (AMD EPYC).", "anneals by molecular dynamics, and relaxations with a learned potential, and not DFT (94 atoms): 93 s on one shared H100.", "relaxations with a learned potential, and not DFT (94 atoms): 1 s on one shared H100.", "rev-vdW-DF2 relaxation of a slab in our DFT code, 5 runs (94 atoms): 45 to 177 s each on 16 vCPUs (AMD EPYC, Intel Xeon).", "rev-vdW-DF2 single point on a slab in our DFT code, with a search for lower electronic states, 3 runs (94 to 99 atoms): 82 to 320 s each on 16 vCPUs (AMD EPYC, Intel Xeon).", "a search for a fragment's poses with the learned potential PET-MAD (89 atoms): 1,492 s on 16 vCPUs (AMD EPYC).", "a search for a step's saddles with the learned potential PET-MAD, 2 runs (89 to 99 atoms): 1,241 to 2,020 s each on 16 vCPUs (AMD EPYC).", "a search for a fragment's poses among spectators with the learned potential PET-MAD (99 atoms): 1,257 s on 16 vCPUs (AMD EPYC).", "rev-vdW-DF2 search for a saddle and its ends in our DFT code, with the learned potential PET-MAD choosing the steps (99 atoms): 834 s on 16 vCPUs (AMD EPYC).", "r²SCAN+rVV10 single point on a slab in our DFT code, with a search for lower electronic states, 2 runs (94 to 99 atoms): 91 to 220 s each on 16 vCPUs (AMD EPYC).", "optB88-vdW single point on a slab in our DFT code, with a search for lower electronic states, 2 runs (94 to 99 atoms): 32 to 51 s each on 16 vCPUs (AMD EPYC).", "RPBE single point on a slab in our DFT code, with a search for lower electronic states, 2 runs (94 to 99 atoms): 29 to 53 s each on 16 vCPUs (AMD EPYC).", "rev-vdW-DF2 force constants of an adsorbate by finite differences in our DFT code (99 atoms): 1,237 s on 16 vCPUs (Intel Xeon)."]}